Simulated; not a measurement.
{"formula": "CuAs2O4", "space_group": "P4_2/mbc", "property": "the elastic constants, and the bulk, shear and Young's moduli", "method": {"name": "small strains, starting from the crystal as relaxed in BLYP", "program": "our DFT code", "run_in": "BLYP", "as_run": ["Our DFT code strained the relaxed crystal, in BLYP."], "by_quantity": ["bulk modulus: BLYP, Hill's mean"], "in_general": "The cell is strained slightly along each independent direction, its atoms are relaxed, and the elastic constants are read from the stresses, in the ground state's own method and magnetic order. The moduli are Hill's means for a dense polycrystal at 0 K. They say how a perfect crystal gives at first, and nothing of when it yields or breaks. Our DFT code, VASP or ABINIT gives the forces and stresses, and our own scripts fit the constants to them. Outside our DFT code they also relax the atoms, and they correct VASP's stress for its cutoff.", "caveats": ["The moduli of chains, molecules or separate atoms can depend strongly on how dispersion forces are treated. In our tests on seven such crystals, rVV10 multiplied r²SCAN's bulk modulus by 1.0 to 2.1, most in a noble gas and least in those with hydrogen bonds."]}, "notes": ["Our DFT code strained the relaxed crystal, in BLYP.", "The moduli of chains, molecules or separate atoms can depend strongly on how dispersion forces are treated. In our tests on seven such crystals, rVV10 multiplied r²SCAN's bulk modulus by 1.0 to 2.1, most in a noble gas and least in those with hydrogen bonds."], "caution": "Some of these results are doubtful; see the notes after them.", "values": {"bulk_modulus_in_GPa": 7, "shear_modulus_in_GPa": 5, "Young's_modulus_in_GPa": 13}, "structure": {"cell": {"a": 9.923, "c": 5.744}, "sites": [["Cu", "4d", 0, 0.5, 0.25], ["As", "8h", 0.1449, 0.2317, 0], ["O", "8g", 0.2372, 0.7372, 0.25], ["O", "8h", 0.0957, 0.4084, 0]], "relaxed_in": "BLYP", "starting_structure": "a measured one from the Crystallography Open Database"}, "notes_on_the_results": {"notes": ["Elastic constants in GPa (atoms relaxed under strains of about 1%, x along a and y in the plane of a and b): C₁₁ = 2.2, C₁₂ = 0.8, C₁₃ = 1.2, C₃₃ = 107, C₄₄ = 2.8, C₆₆ = 2.2.", "A polycrystal, by Hill's mean: bulk modulus 7.3 GPa, shear modulus 5.3 GPa, Young's modulus 12.8 GPa, Poisson's ratio 0.21. The crystal is so anisotropic that the mean is only a rough guide, since Reuss's and Voigt's bounds put the bulk modulus between 1.5 and 13.1 GPa and the shear modulus between 1.8 and 8.8 GPa."]}, "run_times": {"this_calculation": ["Our DFT code, BLYP relaxation in a fixed cell for the elastic constants, 5 runs (28 atoms, 90 k-points, spin-polarised): from 58 s (1 step) to 5.2 min (8 steps) on 16 vCPUs, summing to 15 min.", "Our DFT code, BLYP single point for the elastic constants (28 atoms, 90 k-points, spin-polarised): 51 s on 16 vCPUs (Intel Xeon).", "Together these used 4.1 vCPU-hours."]}}